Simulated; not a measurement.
{"subject": "A step of wet etching: the Si–O bond of Si(OH)₃–OGe(OH)₃, attacked in water by H₃PO₄ with H₃O⁺, with 3 further water molecules", "context": "The cluster is a free molecule that stands for one site of SiGe's oxide, with no lattice to hold it. The etchant is met in hot phosphoric acid. Clusters and etchants are crossed systematically, so this needn't be a workable etch, and one step's rate isn't a film's etch rate.", "cluster_smiles": "[OH][Ge]([OH])([OH])[O:2][Si:1](O)(O)O", "etchant_smiles": "[OH:3]P(O)(O)=O.[OH3+]", "numbered_atoms": "1 is the centre, 2 leaves it, and 3 or an atom like it attacks. Protons on N, O, S and halogens are free to move, so the names are of the starting forms.", "total_charge": 1, "method": {"search": "A learned potential (OrbMol-v2), with a correction for the solvent that we fitted to DFT, searched at random for the complexes, intermediates and saddles, with protons passing directly or by way of the other molecules. It kept only paths on which the named etchant breaks the named bond, though a water may bind the centre too, and which leave the cluster's other bonds whole. So an attack by another of the molecules, on another bond or on a capping group may be faster. Most of that search ran on a quicker network that we taught to copy the potential, which then refined the lowest. All structures are closed shells, so no path by way of radicals, or of the solid's own electrons and holes, was searched.", "structures_and_vibrations": "B3LYP-D4 in PySCF, in a C-PCM continuum of water with SMD's radii (but at least 2 Å for metals), then converged the lowest candidates, followed each saddle downhill to both its ends by relaxations in short steps, and gave the vibrations, by differences of its forces. Its basis is def2-SVP on H to F, and def2-TZVP on heavier atoms without the main groups' f functions, with diffuse functions on N, chalcogens and halogens. Every structure, vibration and energy here is from DFT or beyond. ", "energies": "Final energies are single points by PySCF, in the def2-TZVPD basis with density fitting, in SMD's continuum of water at 25 °C, with SMD18's radii for Br and I and at least 2 Å for each metal. Elements past Kr have def2's scalar-relativistic core potentials, and there is no other relativity, no spin–orbit coupling and no counterpoise correction. The second continuum is C-PCM, with 1.2 times the van der Waals radii (1.32 Å for H, and at least 2.4 Å for metals) and no surface tensions. The values in a vacuum are on the same structures. There most ions with two or more negative charges don't bind their last electrons, which only the basis holds in. CCSD(T) is a composite estimate of its basis limit in a vacuum, with ωB97M-V's solvation energy added: Hartree–Fock in quadruple zeta, MP2's correlation extrapolated from triple and quadruple zeta (both by PySCF), and Psi4's DLPNO-CCSD(T) less its local MP2 in triple zeta, with its normal cut-offs, but for a tight one on pairs and looser ones on triples. The bases are jun-cc-pV(n+d)Z for H, B to F and Al to Cl, cc-pwCVnZ for the d block, and aug-cc-pwCVnZ less its highest diffuse shell for the heavier p block, with core potentials from Cu on. The d block's outer cores and the heavier p block's d shells are correlated, and other cores are frozen. On 14 small reactions of ours, the local approximation was 0.014 eV (0.6% of their mean size) from canonical CCSD(T) on average, and at most 0.04 eV (3%), and bound every complex a little too weakly.", "charges_and_bond_orders": "Charges, Wiberg's bond orders (both in intrinsic atomic orbitals) and frontier levels are ωB97M-V's in SMD. Atoms are numbered by their lines in that point's own structure, and angles are in degrees.", "free_energies": "A free energy adds to each method's energy the zero-point and thermal terms of a rigid rotor and harmonic oscillator, with Grimme's free-rotor entropy for soft modes, at 1 mol/L. Each state is the lowest arrangement that was found for it, with no symmetry number or entropy of conformers, so values are for one bond. Changes of conformer and of hydrogen bonds, the moves of protons away from an intermediate's centre or within the reactants' and products' complexes, and a metal's uptake of water are all taken to be fast.", "barriers_and_rates": "The barrier is the largest rise in free energy along the path, from the separate reactants, their complex, or any intermediate that is reached before that rise's top. B3LYP-D4, with estimated thermal terms, judges which minima off the path are so reached. But where such a minimum seemed deep enough to raise the barrier, and its way in lay within about 30 kJ/mol of that top, ωB97M-V at 25 °C settles it for all methods. Every method's barrier is along the path that is lowest by ωB97M-V, which needn't be its own lowest. Rates are Eyring's, with no tunnelling or recrossing. The continuum is that of pure water at 25 °C at every temperature, which is a rough stand-in for a hot or concentrated bath, and its own entropy is counted in the energy. Bringing molecules together costs a gas's entropy here, so a barrier from the separate reactants probably grows too fast with temperature, by roughly 15 kJ/mol in 100 K, and these rates give no reliable activation energy."}, "known_errors": "These calculations missed their check against measurements, in every method. On 31 measured rates of molecules in water, ωB97M-V's barriers are 13 kJ/mol (17%) off on average, which is over a hundredfold in rate. It orders 49 of 53 clearly different pairs of molecules' rates rightly, but its differences are about as far off as the measured ones are large. Against 19 etch rates of Si, Ge and their compounds, each taken as one site's barrier, it's 27 kJ/mol (30%) off, and orders only 16 of 21 clear pairs rightly, so it doesn't predict selectivities. Its 22 activation energies are 30 kJ/mol (51%) too low on average. No molecule tested an oxidation, fluoride's attack on Si, or any bond of Si or Ge but Si–O, and nothing tested HfO₂, ZrO₂, a low-k film or any III–V compound but AlN. For Si–O bonds, ωB97M-V's barriers are 13 kJ/mol (19%) too high on average for four methylsiloxanes with H₃O⁺ and OH⁻, but 30 (30%) too low against six etch rates of silica. In our own tests, three new searches in place of the one, with an earlier and less thorough way of following them up, moved 102 barriers by 4 kJ/mol (6%) on average, 13 of them by over 10, and by at most 26. Converging and vibrating the structures again in a triple-zeta basis on every atom moved 21 smaller cases' barriers by 1.2 kJ/mol (1.4%) on average, and by at most 4. The forces leave out the grid's response. Adding it, on a finer grid, moved 34 structures' free energies by 0.3 kJ/mol on average (0.4% of a typical barrier), and by at most 3.", "separate_reactants": {"about": "The zero of every level is the cluster alone at 1 mol/L, and the etchant together with its waters at 1 mol/L, each in the continuum. That leaves out the coming together of H₃PO₄ and H₃O⁺ from a dilute bath, whose free energy is +10 kJ/mol by ωB97M-V at 1 mol/L, from three waters round each. The etchant's waters are arranged as in a further search, for forms with fewer hydrogen bonds, whose softer vibrations lower the free energy. ", "cluster": {"centre": "Si2", "centre's_charge": 1.96, "centre's_neighbours": [{"atoms": "Si2–O5", "group": "O(Ge), which leaves", "length_ang": 1.628, "bond_order": 0.73, "charge": -0.99, "hydrogen_bonds_accepted": 0}, {"atoms": "Si2–O1", "group": "OH", "length_ang": 1.63, "bond_order": 0.76, "charge": -0.91, "hydrogen_bonds_accepted": 0, "angle_from_the_leaving_atom": 112}, {"atoms": "Si2–O3", "group": "OH", "length_ang": 1.63, "bond_order": 0.76, "charge": -0.91, "hydrogen_bonds_accepted": 0, "angle_from_the_leaving_atom": 112}, {"atoms": "Si2–O4", "group": "OH", "length_ang": 1.644, "bond_order": 0.72, "charge": -0.9, "hydrogen_bonds_accepted": 1, "angle_from_the_leaving_atom": 104}], "highest_filled_eV": -11.468, "lowest_empty_eV": 0.37}, "etchant_with_its_waters": {"molecules": "H₄PO₄⁺ + 4 H₂O", "highest_filled_eV": -12.009, "imaginary_modes_counted_as_real_per_cm": ["22i"]}}, "mechanism": "associative: the centre takes a new group, and the bond breaks afterwards", "lowest_path_found": [{"point": "the reactants' complex", "molecules": "GeSiH₆O₇ + H₂PO₄⁻ + 2 H₃O⁺ + 2 H₂O", "free_energy_at_25_C_kJ_per_mol": {"PBE0-D3(BJ)": 15.2, "r²SCAN-D4": 16.2, "LC-ωPBE-D3(BJ)": 28.3, "ωB97M-V in C-PCM": 50.4}, "energy_without_thermal_terms_by_ωB97M-V_kJ_per_mol": -72.3, "centre": "Si6", "centre's_charge": 1.95, "centre's_neighbours": [{"atoms": "Si6–O5", "group": "O(Ge), which leaves", "length_ang": 1.625, "bond_order": 0.73, "charge": -0.97, "hydrogen_bonds_accepted": 0}, {"atoms": "Si6–O7", "group": "OH", "length_ang": 1.62, "bond_order": 0.79, "charge": -0.93, "hydrogen_bonds_accepted": 0, "angle_from_the_leaving_atom": 113}, {"atoms": "Si6–O8", "group": "OH", "length_ang": 1.629, "bond_order": 0.77, "charge": -0.91, "hydrogen_bonds_accepted": 0, "angle_from_the_leaving_atom": 113}, {"atoms": "Si6–O9", "group": "OH", "length_ang": 1.656, "bond_order": 0.69, "charge": -0.87, "hydrogen_bonds_accepted": 1, "angle_from_the_leaving_atom": 102}]}, {"point": "saddle 1", "what": "Between the two ends of its descents, Si6–O12 forms.", "unstable_mode_per_cm": "99i", "that_mode_mostly_changes": ["Si6–O12"], "free_energy_at_25_C_kJ_per_mol": {"ωB97M-V": 51.3, "PBE0-D3(BJ)": 51.3, "r²SCAN-D4": 47.4, "LC-ωPBE-D3(BJ)": 55.9, "ωB97M-V in C-PCM": 55.6}, "energy_without_thermal_terms_by_ωB97M-V_kJ_per_mol": -51.4, "note": "By ωB97M-V, with the thermal terms, it lies under a neighbouring minimum, and so is no barrier from that side.", "centre": "Si6", "centre's_charge": 1.89, "centre's_neighbours": [{"atoms": "Si6–O5", "group": "O(Ge), which leaves", "length_ang": 1.646, "bond_order": 0.7, "charge": -0.97, "hydrogen_bonds_accepted": 0}, {"atoms": "Si6–O7", "group": "OH", "length_ang": 1.642, "bond_order": 0.76, "charge": -0.91, "hydrogen_bonds_accepted": 0, "angle_from_the_leaving_atom": 118}, {"atoms": "Si6–O8", "group": "OH", "length_ang": 1.707, "bond_order": 0.61, "charge": -0.87, "hydrogen_bonds_accepted": 1, "angle_from_the_leaving_atom": 93}, {"atoms": "Si6–O9", "group": "OH", "length_ang": 1.666, "bond_order": 0.7, "charge": -0.9, "hydrogen_bonds_accepted": 1, "angle_from_the_leaving_atom": 120}, {"atoms": "Si6–O12", "group": "O(P)", "length_ang": 2.168, "bond_order": 0.25, "charge": -0.99, "hydrogen_bonds_accepted": 0, "angle_from_the_leaving_atom": 83}]}, {"point": "intermediate 1", "what": "an adduct", "molecules": "GeSiH₉PO₁₁ + H₃O⁺ + 3 H₂O", "free_energy_at_25_C_kJ_per_mol": {"ωB97M-V": 51.3, "PBE0-D3(BJ)": 49.0, "r²SCAN-D4": 44.6, "LC-ωPBE-D3(BJ)": 54.4, "ωB97M-V in C-PCM": 56.5}, "energy_without_thermal_terms_by_ωB97M-V_kJ_per_mol": -53.4, "centre": "Si6", "centre's_charge": 1.87, "centre's_neighbours": [{"atoms": "Si6–O5", "group": "O(Ge), which leaves", "length_ang": 1.661, "bond_order": 0.68, "charge": -0.97, "hydrogen_bonds_accepted": 0}, {"atoms": "Si6–O7", "group": "OH", "length_ang": 1.652, "bond_order": 0.75, "charge": -0.91, "hydrogen_bonds_accepted": 0, "angle_from_the_leaving_atom": 120}, {"atoms": "Si6–O8", "group": "OH", "length_ang": 1.74, "bond_order": 0.57, "charge": -0.86, "hydrogen_bonds_accepted": 1, "angle_from_the_leaving_atom": 90}, {"atoms": "Si6–O9", "group": "OH", "length_ang": 1.691, "bond_order": 0.67, "charge": -0.88, "hydrogen_bonds_accepted": 2, "angle_from_the_leaving_atom": 120}, {"atoms": "Si6–O12", "group": "O(P)", "length_ang": 1.94, "bond_order": 0.38, "charge": -0.96, "hydrogen_bonds_accepted": 0, "angle_from_the_leaving_atom": 87}]}, {"point": "saddle 2", "what": "Between the two ends of its descents, H35 moves from O18 to O5.", "unstable_mode_per_cm": "486i", "that_mode_mostly_changes": ["O5–H35", "O18–H35"], "free_energy_at_25_C_kJ_per_mol": {"ωB97M-V": 67.0, "PBE0-D3(BJ)": 58.7, "r²SCAN-D4": 54.7, "LC-ωPBE-D3(BJ)": 63.8, "ωB97M-V in C-PCM": 80.9}, "energy_without_thermal_terms_by_ωB97M-V_kJ_per_mol": -28.3, "centre": "Si6", "centre's_charge": 1.88, "centre's_neighbours": [{"atoms": "Si6–O5", "group": "O(Ge), which leaves", "length_ang": 1.862, "bond_order": 0.45, "charge": -0.88, "hydrogen_bonds_accepted": 1}, {"atoms": "Si6–O7", "group": "OH", "length_ang": 1.749, "bond_order": 0.56, "charge": -0.85, "hydrogen_bonds_accepted": 1, "angle_from_the_leaving_atom": 179}, {"atoms": "Si6–O8", "group": "OH", "length_ang": 1.672, "bond_order": 0.69, "charge": -0.89, "hydrogen_bonds_accepted": 0, "angle_from_the_leaving_atom": 85}, {"atoms": "Si6–O9", "group": "OH", "length_ang": 1.658, "bond_order": 0.74, "charge": -0.91, "hydrogen_bonds_accepted": 0, "angle_from_the_leaving_atom": 89}, {"atoms": "Si6–O12", "group": "O(P)", "length_ang": 1.699, "bond_order": 0.59, "charge": -0.97, "hydrogen_bonds_accepted": 0, "angle_from_the_leaving_atom": 90}], "other_changing_bonds": [{"atoms": "O5–H35", "length_ang": 1.249, "bond_order": 0.38}, {"atoms": "O18–H35", "length_ang": 1.171, "bond_order": 0.45}]}, {"point": "intermediate 2", "what": "an adduct", "molecules": "GeSiH₉PO₁₁ + H₃O⁺ + 3 H₂O", "free_energy_at_25_C_kJ_per_mol": {"ωB97M-V": 63.7, "PBE0-D3(BJ)": 59.8, "r²SCAN-D4": 58.0, "LC-ωPBE-D3(BJ)": 63.8, "ωB97M-V in C-PCM": 76.0}, "energy_without_thermal_terms_by_ωB97M-V_kJ_per_mol": -35.4, "centre": "Si6", "centre's_charge": 1.9, "centre's_neighbours": [{"atoms": "Si6–O5", "group": "OH(Ge), which leaves", "length_ang": 1.994, "bond_order": 0.34, "charge": -0.81, "hydrogen_bonds_accepted": 0}, {"atoms": "Si6–O7", "group": "OH", "length_ang": 1.718, "bond_order": 0.6, "charge": -0.85, "hydrogen_bonds_accepted": 1, "angle_from_the_leaving_atom": 179}, {"atoms": "Si6–O8", "group": "OH", "length_ang": 1.66, "bond_order": 0.7, "charge": -0.88, "hydrogen_bonds_accepted": 0, "angle_from_the_leaving_atom": 81}, {"atoms": "Si6–O9", "group": "OH", "length_ang": 1.645, "bond_order": 0.76, "charge": -0.9, "hydrogen_bonds_accepted": 0, "angle_from_the_leaving_atom": 87}, {"atoms": "Si6–O12", "group": "O(P)", "length_ang": 1.678, "bond_order": 0.62, "charge": -0.97, "hydrogen_bonds_accepted": 0, "angle_from_the_leaving_atom": 88}]}, {"point": "saddle 3", "what": "Between the two ends of its descents, Si6–O5 breaks.", "unstable_mode_per_cm": "82i", "that_mode_mostly_changes": ["O5–Si6"], "free_energy_at_25_C_kJ_per_mol": {"ωB97M-V": 63.7, "PBE0-D3(BJ)": 60.8, "r²SCAN-D4": 59.7, "LC-ωPBE-D3(BJ)": 65.4, "ωB97M-V in C-PCM": 75.8}, "energy_without_thermal_terms_by_ωB97M-V_kJ_per_mol": -35.7, "note": "By ωB97M-V, with the thermal terms, it lies under a neighbouring minimum, and so is no barrier from that side.", "centre": "Si6", "centre's_charge": 1.91, "centre's_neighbours": [{"atoms": "Si6–O5", "group": "OH(Ge), which leaves", "length_ang": 2.155, "bond_order": 0.26, "charge": -0.82, "hydrogen_bonds_accepted": 0}, {"atoms": "Si6–O7", "group": "OH", "length_ang": 1.699, "bond_order": 0.63, "charge": -0.86, "hydrogen_bonds_accepted": 1, "angle_from_the_leaving_atom": 179}, {"atoms": "Si6–O8", "group": "OH", "length_ang": 1.652, "bond_order": 0.71, "charge": -0.88, "hydrogen_bonds_accepted": 0, "angle_from_the_leaving_atom": 78}, {"atoms": "Si6–O9", "group": "OH", "length_ang": 1.636, "bond_order": 0.78, "charge": -0.9, "hydrogen_bonds_accepted": 0, "angle_from_the_leaving_atom": 84}, {"atoms": "Si6–O12", "group": "O(P)", "length_ang": 1.665, "bond_order": 0.63, "charge": -0.97, "hydrogen_bonds_accepted": 0, "angle_from_the_leaving_atom": 86}]}, {"point": "the products' complex", "molecules": "SiH₅PO₇ + GeH₄O₄ + H₃O⁺ + 3 H₂O", "free_energy_at_25_C_kJ_per_mol": {"ωB97M-V": 31.4, "PBE0-D3(BJ)": 19.1, "r²SCAN-D4": 20.1, "LC-ωPBE-D3(BJ)": 33.5, "ωB97M-V in C-PCM": 46.8}, "energy_without_thermal_terms_by_ωB97M-V_kJ_per_mol": -73.1, "centre": "Si6", "centre's_charge": 1.97, "centre's_neighbours": [{"atoms": "Si6–O5", "group": "OH(Ge), which leaves", "length_ang": 3.598, "bond_order": 0, "charge": -0.84, "hydrogen_bonds_accepted": 1}, {"atoms": "Si6–O7", "group": "OH", "length_ang": 1.622, "bond_order": 0.78, "charge": -0.9, "hydrogen_bonds_accepted": 0}, {"atoms": "Si6–O8", "group": "OH", "length_ang": 1.631, "bond_order": 0.75, "charge": -0.9, "hydrogen_bonds_accepted": 1}, {"atoms": "Si6–O9", "group": "OH", "length_ang": 1.614, "bond_order": 0.8, "charge": -0.93, "hydrogen_bonds_accepted": 0}, {"atoms": "Si6–O14", "group": "O(P)", "length_ang": 1.663, "bond_order": 0.63, "charge": -0.97, "hydrogen_bonds_accepted": 0}]}], "barrier": {"at_25_C_kJ_per_mol": {"ωB97M-V": 67.0, "PBE0-D3(BJ)": 60.8, "r²SCAN-D4": 59.7, "LC-ωPBE-D3(BJ)": 65.4, "ωB97M-V in C-PCM": 80.9}, "range_over_the_methods_kJ_per_mol": 21.2, "that_range_as_percent_of_ωB97M-V's_barrier": 32, "by_ωB97M-V_it_runs": "from the separate reactants to saddle 2", "its_parts_by_ωB97M-V_kJ_per_mol": {"energy_in_a_vacuum": -37.8, "the_continuum": 9.5, "zero_point_energy": 18.8, "thermal_enthalpy": -11.9, "minus_T_times_entropy": 88.4}, "the_same_rise_by_the_structures'_B3LYP-D4_kJ_per_mol": 47.1}, "rates": [{"celsius": 25, "barrier_by_ωB97M-V_kJ_per_mol": 67.0, "log10_of_the_rate_per_second_with_1_mol_per_L_of_etchant_with_its_parts_together": {"ωB97M-V": 1.1, "PBE0-D3(BJ)": 2.1, "r²SCAN-D4": 2.3, "LC-ωPBE-D3(BJ)": 1.3, "ωB97M-V in C-PCM": -1.4}}, {"celsius": 80, "barrier_by_ωB97M-V_kJ_per_mol": 82.3, "log10_of_the_rate_per_second_with_1_mol_per_L_of_etchant_with_its_parts_together": {"ωB97M-V": 0.7, "PBE0-D3(BJ)": 1.7, "r²SCAN-D4": 1.9, "LC-ωPBE-D3(BJ)": 1.0, "ωB97M-V in C-PCM": -1.4}}, {"celsius": 160, "barrier_by_ωB97M-V_kJ_per_mol": 104.5, "log10_of_the_rate_per_second_with_1_mol_per_L_of_etchant_with_its_parts_together": {"ωB97M-V": 0.4, "PBE0-D3(BJ)": 1.3, "r²SCAN-D4": 1.5, "LC-ωPBE-D3(BJ)": 0.8, "ωB97M-V in C-PCM": -1.3}}], "another_path": {"mechanism": "associative: the centre takes a new group, and the bond breaks afterwards", "points": ["the reactants' complex", "saddle 1", "intermediate 1", {"point": "saddle 4", "what": "Between the two ends of its descents, H26 moves from O15 to O8.", "unstable_mode_per_cm": "540i", "that_mode_mostly_changes": ["O8–H26", "O15–H26"], "free_energy_at_25_C_kJ_per_mol": {"ωB97M-V": 46.0, "PBE0-D3(BJ)": 42.7, "r²SCAN-D4": 38.0, "LC-ωPBE-D3(BJ)": 46.6, "ωB97M-V in C-PCM": 47.3}, "energy_without_thermal_terms_by_ωB97M-V_kJ_per_mol": -51.0, "note": "By ωB97M-V, with the thermal terms, it lies under a neighbouring minimum, and so is no barrier from that side.", "centre": "Si6", "centre's_charge": 1.88, "centre's_neighbours": [{"atoms": "Si6–O5", "group": "O(Ge), which leaves", "length_ang": 1.656, "bond_order": 0.68, "charge": -0.98, "hydrogen_bonds_accepted": 0}, {"atoms": "Si6–O7", "group": "OH", "length_ang": 1.652, "bond_order": 0.74, "charge": -0.91, "hydrogen_bonds_accepted": 0, "angle_from_the_leaving_atom": 119}, {"atoms": "Si6–O8", "group": "OH", "length_ang": 1.791, "bond_order": 0.5, "charge": -0.78, "hydrogen_bonds_accepted": 1, "angle_from_the_leaving_atom": 88}, {"atoms": "Si6–O9", "group": "OH", "length_ang": 1.674, "bond_order": 0.7, "charge": -0.9, "hydrogen_bonds_accepted": 1, "angle_from_the_leaving_atom": 122}, {"atoms": "Si6–O12", "group": "O(P)", "length_ang": 1.884, "bond_order": 0.42, "charge": -0.96, "hydrogen_bonds_accepted": 0, "angle_from_the_leaving_atom": 89}], "other_changing_bonds": [{"atoms": "O8–H26", "length_ang": 1.231, "bond_order": 0.4}, {"atoms": "O15–H26", "length_ang": 1.187, "bond_order": 0.44}]}, {"point": "intermediate 3", "what": "an adduct", "molecules": "GeSiH₉PO₁₁ + H₃O⁺ + 3 H₂O", "free_energy_at_25_C_kJ_per_mol": {"ωB97M-V": 43.4, "PBE0-D3(BJ)": 39.3, "r²SCAN-D4": 38.1, "LC-ωPBE-D3(BJ)": 44.1, "ωB97M-V in C-PCM": 50.0}, "energy_without_thermal_terms_by_ωB97M-V_kJ_per_mol": -60.3, "centre": "Si6", "centre's_charge": 1.89, "centre's_neighbours": [{"atoms": "Si6–O5", "group": "O(Ge), which leaves", "length_ang": 1.649, "bond_order": 0.7, "charge": -0.97, "hydrogen_bonds_accepted": 0}, {"atoms": "Si6–O7", "group": "OH", "length_ang": 1.673, "bond_order": 0.68, "charge": -0.86, "hydrogen_bonds_accepted": 1, "angle_from_the_leaving_atom": 117}, {"atoms": "Si6–O8", "group": "OH₂", "length_ang": 1.914, "bond_order": 0.4, "charge": -0.7, "hydrogen_bonds_accepted": 0, "angle_from_the_leaving_atom": 85}, {"atoms": "Si6–O9", "group": "OH", "length_ang": 1.658, "bond_order": 0.72, "charge": -0.87, "hydrogen_bonds_accepted": 1, "angle_from_the_leaving_atom": 122}, {"atoms": "Si6–O12", "group": "O(P)", "length_ang": 1.756, "bond_order": 0.52, "charge": -0.98, "hydrogen_bonds_accepted": 0, "angle_from_the_leaving_atom": 95}]}, {"point": "saddle 5", "what": "Between the two ends of its descents, Si6–O5 breaks, H34 moves from O7 to O17 and H35 moves from O18 to O5.", "unstable_mode_per_cm": "464i", "that_mode_mostly_changes": ["O5–H35", "O18–H35"], "free_energy_at_25_C_kJ_per_mol": {"ωB97M-V": 69.2, "PBE0-D3(BJ)": 62.0, "r²SCAN-D4": 57.6, "LC-ωPBE-D3(BJ)": 67.0, "ωB97M-V in C-PCM": 80.0}, "energy_without_thermal_terms_by_ωB97M-V_kJ_per_mol": -23.9, "centre": "Si6", "centre's_charge": 1.88, "centre's_neighbours": [{"atoms": "Si6–O5", "group": "O(Ge), which leaves", "length_ang": 1.866, "bond_order": 0.44, "charge": -0.88, "hydrogen_bonds_accepted": 1}, {"atoms": "Si6–O7", "group": "OH", "length_ang": 1.761, "bond_order": 0.55, "charge": -0.83, "hydrogen_bonds_accepted": 1, "angle_from_the_leaving_atom": 178}, {"atoms": "Si6–O8", "group": "OH", "length_ang": 1.661, "bond_order": 0.71, "charge": -0.9, "hydrogen_bonds_accepted": 0, "angle_from_the_leaving_atom": 86}, {"atoms": "Si6–O9", "group": "OH", "length_ang": 1.66, "bond_order": 0.74, "charge": -0.91, "hydrogen_bonds_accepted": 0, "angle_from_the_leaving_atom": 89}, {"atoms": "Si6–O12", "group": "O(P)", "length_ang": 1.693, "bond_order": 0.59, "charge": -0.97, "hydrogen_bonds_accepted": 0, "angle_from_the_leaving_atom": 90}], "other_changing_bonds": [{"atoms": "O5–H35", "length_ang": 1.257, "bond_order": 0.37}, {"atoms": "O7–H34", "length_ang": 1.369, "bond_order": 0.28}, {"atoms": "O17–H34", "length_ang": 1.087, "bond_order": 0.55}, {"atoms": "O18–H35", "length_ang": 1.163, "bond_order": 0.46}]}, "the products' complex"], "barrier_at_25_C_kJ_per_mol": {"ωB97M-V": 69.2, "PBE0-D3(BJ)": 62.0, "r²SCAN-D4": 57.6, "LC-ωPBE-D3(BJ)": 67.0, "ωB97M-V in C-PCM": 80.0}}, "a_third_path": {"mechanism": "associative: the centre takes a new group, and the bond breaks afterwards", "points": ["the reactants' complex", "saddle 1", "intermediate 1", "saddle 4", "intermediate 3", {"point": "saddle 6", "what": "Between the two ends of its descents, H34 moves from O7 to O17 and H35 moves from O18 to O5.", "unstable_mode_per_cm": "411i", "that_mode_mostly_changes": ["O5–H35", "O18–H35"], "free_energy_at_25_C_kJ_per_mol": {"ωB97M-V": 70.5, "PBE0-D3(BJ)": 62.5, "r²SCAN-D4": 58.1, "LC-ωPBE-D3(BJ)": 66.9, "ωB97M-V in C-PCM": 87.6}, "energy_without_thermal_terms_by_ωB97M-V_kJ_per_mol": -28.8, "centre": "Si6", "centre's_charge": 1.88, "centre's_neighbours": [{"atoms": "Si6–O5", "group": "O(Ge), which leaves", "length_ang": 1.833, "bond_order": 0.47, "charge": -0.89, "hydrogen_bonds_accepted": 1}, {"atoms": "Si6–O7", "group": "OH", "length_ang": 1.767, "bond_order": 0.54, "charge": -0.83, "hydrogen_bonds_accepted": 1, "angle_from_the_leaving_atom": 178}, {"atoms": "Si6–O8", "group": "OH", "length_ang": 1.671, "bond_order": 0.7, "charge": -0.89, "hydrogen_bonds_accepted": 0, "angle_from_the_leaving_atom": 86}, {"atoms": "Si6–O9", "group": "OH", "length_ang": 1.659, "bond_order": 0.74, "charge": -0.91, "hydrogen_bonds_accepted": 0, "angle_from_the_leaving_atom": 90}, {"atoms": "Si6–O12", "group": "O(P)", "length_ang": 1.702, "bond_order": 0.59, "charge": -0.97, "hydrogen_bonds_accepted": 0, "angle_from_the_leaving_atom": 91}], "other_changing_bonds": [{"atoms": "O5–H35", "length_ang": 1.269, "bond_order": 0.36}, {"atoms": "O7–H34", "length_ang": 1.369, "bond_order": 0.28}, {"atoms": "O17–H34", "length_ang": 1.088, "bond_order": 0.55}, {"atoms": "O18–H35", "length_ang": 1.154, "bond_order": 0.47}]}, "intermediate 2", "saddle 3", "the products' complex"], "barrier_at_25_C_kJ_per_mol": {"ωB97M-V": 70.5, "PBE0-D3(BJ)": 62.5, "r²SCAN-D4": 59.7, "LC-ωPBE-D3(BJ)": 66.9, "ωB97M-V in C-PCM": 87.6}}, "net_reaction": {"about": "That bond's reaction with the neutral reagent, between separate molecules in the continuum with no explicit water, each at 1 mol/L but for water, which is pure. Against eight measured equilibria, ωB97M-V's net reactions are 28 kJ/mol (109%) too favourable for the four in which HF replaces a borate's OH, and 6 (47%) off on average for the rest.", "smiles": "O=P(O)(O)O + O[Si](O)(O)[O][Ge]([OH])([OH])[OH] >> O=P(O)(O)O[Si](O)(O)O + [OH][Ge]([OH])([OH])[OH]", "free_energy_at_25_C_kJ_per_mol": {"ωB97M-V": 2.8, "PBE0-D3(BJ)": 2.7, "r²SCAN-D4": 3.0, "LC-ωPBE-D3(BJ)": 2.3, "CCSD(T)": 1.5, "ωB97M-V in C-PCM": 5.5}, "energy_without_thermal_terms_by_ωB97M-V_kJ_per_mol": 4.0}, "other_saddles_or_held_points": {"about": "These are the structures' own B3LYP-D4 energies, with no thermal terms, above the reactants' complex. None is on the paths above.", "list": [{"between": ["intermediate 3", "an adduct"], "is_a_saddle": true, "energy_kJ_per_mol": 56.5, "changing_bonds_ang": ["O–H 1.15", "O–H 1.27"]}, {"between": ["the products' complex", "an adduct"], "is_a_saddle": true, "energy_kJ_per_mol": 57.4, "changing_bonds_ang": ["O–Si 2.04", "O–H 1.16", "O–H 1.25"]}, {"between": ["the reactants' complex", "intermediate 3"], "is_a_saddle": true, "energy_kJ_per_mol": 59.6, "changing_bonds_ang": ["Si–O 2.12", "O–H 1.35", "O–H 1.10"]}]}, "starts_in_the_search": 9903, "series": ["Si(OH)₃ bound to a glass's dopant through O, in which what changes is the group that leaves", "Si(OH)₃–OGe(OH)₃ with each etchant"], "structures_ang": {"the separate cluster": ["O -1.145 -2.128 1.413", "Si -1.057 -1.070 0.176", "O -1.790 -1.889 -1.027", "O -1.764 0.378 0.505", "O 0.479 -0.674 -0.190", "Ge 1.446 0.813 -0.302", "O 2.186 0.956 -1.899", "O 0.400 2.188 0.100", "O 2.875 0.705 0.730", "H -0.761 -1.883 2.269", "H -1.854 -1.479 -1.903", "H -2.700 0.430 0.749", "H 1.532 1.091 -2.604", "H -0.502 1.864 0.307", "H 2.654 0.698 1.676"], "the reactants' complex": ["O -1.027 0.274 -2.292", "Ge -0.806 1.651 -1.163", "O -1.791 1.482 0.288", "O -1.271 3.076 -2.092", "O 0.910 1.594 -0.787", "Si 2.047 1.933 0.324", "O 1.445 2.119 1.816", "O 2.844 3.325 0.034", "O 3.058 0.629 0.186", "O -0.453 0.282 2.229", "P -0.196 -1.196 2.216", "O -1.371 -1.990 2.944", "O 1.125 -1.408 3.082", "O -0.048 -1.888 0.878", "O 2.057 -1.670 -0.573", "O -1.872 -1.839 -0.905", "O -3.734 -0.489 0.165", "O 1.251 -1.177 -2.924", "H -1.619 0.477 -3.037", "H -1.301 1.023 1.032", "H -1.386 3.868 -1.539", "H 0.766 1.448 2.093", "H 3.375 3.412 -0.772", "H 3.860 0.590 0.730", "H 1.440 -2.327 3.135", "H -1.653 -1.608 3.794", "H -1.147 -1.906 -0.180", "H 2.502 -0.817 -0.275", "H 1.728 -1.510 -1.547", "H 1.229 -1.780 0.017", "H -1.543 -1.134 -1.537", "H -2.688 -1.392 -0.442", "H -3.181 0.323 0.259", "H -3.963 -0.755 1.070", "H 0.428 -0.651 -2.801", "H 0.987 -1.966 -3.423"], "saddle 1": ["O -2.842 1.200 0.009", "Ge -1.148 1.008 0.514", "O -0.891 1.712 2.121", "O -0.002 1.877 -0.533", "O -0.942 -0.723 0.336", "Si 0.331 -1.759 0.208", "O 0.616 -2.795 1.449", "O -0.510 -2.827 -0.825", "O 1.612 -1.371 -0.783", "O 3.205 0.991 2.604", "P 2.610 0.433 1.282", "O 1.316 -0.300 1.474", "O 3.770 -0.485 0.746", "O 2.454 1.631 0.285", "O -1.661 -1.521 -2.724", "O 1.362 2.451 3.637", "O -0.109 0.618 -2.961", "O -3.826 -0.593 -1.799", "H -3.163 2.117 0.030", "H -1.663 1.606 2.704", "H -0.019 1.495 -1.451", "H 1.128 -2.424 2.183", "H -0.078 -3.663 -1.056", "H 1.604 -1.798 -1.653", "H -4.340 -1.260 -1.316", "H -1.220 -2.099 -2.001", "H 3.423 -1.039 0.009", "H 1.514 1.775 -0.067", "H 2.527 1.594 3.095", "H -1.070 -0.715 -2.859", "H 1.157 2.232 4.560", "H 0.560 2.199 3.124", "H 0.796 0.342 -3.189", "H -0.389 1.194 -3.691", "H -3.547 0.070 -1.121", "H -2.566 -1.171 -2.341"], "intermediate 1": ["O -2.953 1.224 0.071", "Ge -1.249 1.057 0.548", "O -0.961 1.714 2.170", "O -0.145 2.008 -0.481", "O -0.994 -0.657 0.313", "Si 0.332 -1.654 0.232", "O 0.625 -2.745 1.437", "O -0.573 -2.767 -0.754", "O 1.532 -1.364 -0.922", "O 3.129 0.943 2.457", "P 2.557 0.465 1.105", "O 1.271 -0.312 1.271", "O 3.710 -0.408 0.499", "O 2.341 1.701 0.179", "O -1.601 -1.502 -2.713", "O 1.364 2.377 3.588", "O 0.174 0.480 -2.720", "O -3.786 -0.469 -1.922", "H -3.290 2.134 0.107", "H -1.668 1.484 2.798", "H -0.107 1.615 -1.392", "H 1.170 -2.421 2.168", "H -0.162 -3.623 -0.942", "H 1.545 -2.000 -1.654", "H -4.382 -1.123 -1.523", "H -1.210 -2.082 -1.945", "H 3.347 -0.954 -0.237", "H 1.376 1.887 -0.083", "H 2.457 1.545 2.983", "H -0.969 -0.728 -2.832", "H 1.201 2.131 4.512", "H 0.533 2.152 3.105", "H 0.919 0.011 -2.290", "H 0.523 0.831 -3.554", "H -3.554 0.157 -1.194", "H -2.503 -1.107 -2.385"], "saddle 2": ["O -3.784 1.188 -0.916", "Ge -2.149 1.862 -0.914", "O -1.516 2.262 0.712", "O -2.196 3.408 -1.775", "O -0.937 0.803 -1.671", "Si -0.523 -0.915 -1.084", "O -0.114 -2.512 -0.499", "O -1.832 -0.717 -0.063", "O -0.613 -1.456 -2.648", "O 0.808 1.274 1.388", "P 1.713 0.816 0.176", "O 0.983 -0.369 -0.520", "O 2.998 0.233 0.835", "O 2.067 1.933 -0.741", "O -0.298 -0.703 3.094", "O 3.144 -2.169 1.901", "O 0.573 -2.789 1.888", "O 0.751 1.950 -2.960", "H -3.740 0.267 -0.600", "H -1.769 3.149 1.020", "H -2.718 3.373 -2.593", "H -0.678 -3.231 -0.820", "H -1.995 -1.427 0.574", "H -0.920 -0.801 -3.292", "H 1.566 -2.646 1.909", "H 0.078 0.024 2.553", "H 2.989 -0.683 1.253", "H 1.389 2.068 -2.182", "H -0.054 1.743 1.143", "H -1.260 -0.594 3.033", "H 3.724 -2.740 1.369", "H 3.540 -2.151 2.789", "H 0.172 -1.986 2.390", "H 0.276 -2.702 0.880", "H -0.124 1.402 -2.405", "H 0.446 2.837 -3.221"], "intermediate 2": ["O -1.564 2.298 0.702", "Ge -2.151 1.970 -0.959", "O -2.130 3.446 -1.930", "O -3.780 1.298 -1.009", "O -0.923 0.921 -1.732", "Si -0.497 -0.920 -1.093", "O -0.150 -2.497 -0.507", "O -1.801 -0.588 -0.121", "O -0.614 -1.392 -2.665", "O 0.710 1.207 1.413", "P 1.676 0.827 0.219", "O 0.985 -0.334 -0.565", "O 2.935 0.213 0.900", "O 2.049 1.987 -0.626", "O -0.361 -0.773 3.108", "O 3.085 -2.227 1.887", "O 0.524 -2.836 1.907", "O 0.896 2.097 -3.045", "H -1.670 3.231 0.955", "H -2.873 4.041 -1.732", "H -3.781 0.409 -0.612", "H -0.698 -3.215 -0.859", "H -2.019 -1.246 0.556", "H -0.917 -0.726 -3.299", "H 1.519 -2.693 1.926", "H -0.004 -0.042 2.558", "H 2.915 -0.719 1.278", "H 1.333 1.518 -3.689", "H -0.134 1.697 1.156", "H -1.326 -0.681 3.062", "H 3.642 -2.787 1.320", "H 3.513 -2.230 2.759", "H 0.118 -2.032 2.415", "H 0.236 -2.735 0.915", "H -0.232 1.398 -2.339", "H 1.490 2.117 -2.251"], "saddle 3": ["O -3.775 1.195 -0.927", "Ge -2.181 1.953 -0.952", "O -1.526 2.311 0.672", "O -2.304 3.524 -1.754", "O -0.993 0.907 -1.773", "Si -0.466 -1.052 -1.044", "O -0.078 -2.594 -0.447", "O -1.751 -0.664 -0.081", "O -0.650 -1.484 -2.611", "O 0.712 1.173 1.367", "P 1.671 0.807 0.166", "O 0.989 -0.369 -0.610", "O 2.947 0.212 0.832", "O 2.019 1.966 -0.688", "O -0.316 -0.786 3.111", "O 3.159 -2.182 1.916", "O 0.625 -2.862 1.995", "O 0.874 2.078 -3.122", "H -3.680 0.269 -0.639", "H -1.682 3.227 0.957", "H -2.800 3.488 -2.589", "H -0.623 -3.330 -0.763", "H -1.950 -1.280 0.640", "H -0.997 -0.806 -3.210", "H 1.617 -2.687 2.000", "H 0.023 -0.064 2.537", "H 2.944 -0.704 1.246", "H 1.419 2.156 -2.299", "H -0.126 1.682 1.119", "H -1.283 -0.723 3.061", "H 3.720 -2.754 1.364", "H 3.601 -2.139 2.781", "H 0.194 -2.048 2.475", "H 0.333 -2.805 1.012", "H -0.322 1.399 -2.360", "H 0.658 2.987 -3.380"], "the products' complex": ["O 0.098 1.986 -3.357", "Ge 0.261 0.928 -1.953", "O -0.391 1.925 -0.644", "O -0.686 -0.556 -2.257", "O 1.921 0.396 -1.604", "Si 1.260 -2.439 0.512", "O 1.666 -3.917 1.042", "O -0.191 -2.355 -0.228", "O 2.429 -2.014 -0.518", "O -0.348 0.560 1.685", "P 0.826 -0.019 2.395", "O 2.100 0.863 2.429", "O 0.603 -0.240 3.939", "O 1.218 -1.428 1.832", "O 2.997 2.021 0.295", "O -2.304 -1.176 0.956", "O -3.106 2.235 -0.933", "O -3.132 -0.271 -1.313", "H 0.395 1.572 -4.184", "H -0.345 1.454 0.230", "H -0.437 -1.282 -1.632", "H 1.091 -4.389 1.663", "H -1.004 -2.085 0.274", "H 2.301 -1.153 -0.995", "H -0.182 -0.766 4.176", "H 2.421 1.311 1.573", "H 2.374 1.016 -0.975", "H -2.875 -1.509 1.665", "H 2.669 2.932 0.210", "H 3.966 2.093 0.315", "H -1.724 -0.475 1.348", "H -2.932 -0.646 -0.386", "H -2.124 2.304 -0.841", "H -3.338 2.768 -1.710", "H -3.212 0.760 -1.193", "H -2.264 -0.405 -1.813"], "saddle 4": ["O -2.817 1.482 0.006", "Ge -1.159 1.145 0.486", "O -0.863 1.874 2.078", "O 0.061 1.956 -0.540", "O -0.896 -0.590 0.387", "Si 0.430 -1.581 0.336", "O 0.589 -2.755 1.487", "O -0.498 -2.677 -0.735", "O 1.661 -1.347 -0.774", "O 3.156 0.960 2.622", "P 2.649 0.429 1.266", "O 1.361 -0.356 1.423", "O 3.833 -0.462 0.754", "O 2.468 1.617 0.280", "O -1.589 -1.532 -2.561", "O 1.382 2.467 3.608", "O -0.057 0.682 -2.946", "O -3.862 -0.569 -1.503", "H -3.208 0.754 -0.540", "H -1.637 1.821 2.664", "H 0.044 1.573 -1.458", "H 1.114 -2.505 2.261", "H -0.088 -3.518 -0.991", "H 1.591 -1.832 -1.609", "H -4.534 -0.291 -2.147", "H -1.057 -2.129 -1.684", "H 3.536 -1.005 -0.011", "H 1.519 1.795 -0.065", "H 2.467 1.594 3.091", "H -1.041 -0.724 -2.758", "H 1.153 2.234 4.522", "H 0.576 2.263 3.074", "H 0.842 0.406 -3.192", "H -0.359 1.237 -3.683", "H -4.307 -1.224 -0.939", "H -2.460 -1.194 -2.207"], "intermediate 3": ["O -2.374 2.255 -1.244", "Ge -1.023 1.675 -0.289", "O -1.481 1.142 1.353", "O 0.118 3.035 -0.105", "O -0.294 0.280 -1.066", "Si 0.903 -0.790 -0.690", "O 0.523 -1.974 0.430", "O 0.172 -1.860 -2.099", "O 2.352 -0.800 -1.494", "O 3.080 1.158 2.392", "P 2.831 1.015 0.935", "O 1.569 0.186 0.609", "O 4.066 0.321 0.231", "O 2.677 2.398 0.190", "O -2.356 -2.153 -2.149", "O 1.420 -0.125 4.065", "O -0.467 -0.926 2.624", "O -3.770 0.213 -2.373", "H -2.901 1.515 -1.648", "H -0.067 -1.422 1.840", "H -0.009 3.725 -0.780", "H 0.044 -2.755 0.114", "H 0.570 -2.726 -2.293", "H 2.412 -1.215 -2.367", "H -4.650 0.119 -1.972", "H -0.855 -1.969 -2.121", "H 3.769 -0.135 -0.597", "H 1.728 2.706 0.083", "H 2.076 0.336 3.474", "H -2.666 -2.573 -1.331", "H 1.900 -0.865 4.469", "H -1.935 1.824 1.876", "H -0.892 -0.107 2.221", "H 0.331 -0.604 3.236", "H -3.943 0.399 -3.311", "H -2.858 -1.304 -2.213"], "saddle 5": ["O -3.583 1.350 -0.816", "Ge -1.945 2.020 -0.801", "O -1.337 2.316 0.864", "O -1.971 3.570 -1.657", "O -0.722 1.104 -1.702", "Si -0.270 -0.652 -1.260", "O 0.221 -2.298 -0.871", "O -1.563 -0.592 -0.219", "O -0.383 -1.054 -2.866", "O 1.084 1.396 1.372", "P 1.967 0.993 0.136", "O 1.215 -0.125 -0.642", "O 3.230 0.328 0.770", "O 2.377 2.132 -0.733", "O -1.730 -2.117 2.133", "O 2.721 -1.639 2.455", "O 0.651 -2.976 1.447", "O 0.948 2.411 -2.854", "H -3.537 0.415 -0.543", "H -1.941 1.983 1.550", "H -2.528 4.236 -1.222", "H -0.303 -2.992 -1.300", "H -1.638 -1.235 0.516", "H -0.729 -0.353 -3.437", "H 1.413 -2.462 1.848", "H -2.403 -2.810 2.233", "H 3.060 -0.425 1.415", "H 1.319 1.937 -3.618", "H 0.171 1.781 1.188", "H -1.855 -1.524 2.892", "H 3.480 -2.233 2.581", "H 2.529 -1.279 3.338", "H -0.204 -2.678 1.881", "H 0.521 -2.684 0.408", "H 0.096 1.779 -2.377", "H 1.640 2.378 -2.110"], "saddle 6": ["O -2.870 2.861 -2.280", "Ge -2.454 1.694 -1.009", "O -4.021 0.925 -0.721", "O -1.835 2.555 0.410", "O -1.229 0.568 -1.668", "Si -0.693 -0.995 -0.875", "O -0.137 -2.478 -0.090", "O -1.865 -0.681 0.274", "O -0.947 -1.817 -2.294", "O 0.790 1.605 0.983", "P 1.604 0.947 -0.199", "O 0.861 -0.358 -0.598", "O 3.005 0.501 0.331", "O 1.775 1.943 -1.289", "O 0.007 0.090 2.985", "O 3.380 -1.735 1.684", "O 0.843 -2.290 2.155", "O 0.226 1.581 -3.308", "H -2.187 3.540 -2.399", "H -3.877 0.114 -0.201", "H -0.914 2.294 0.624", "H -0.714 -3.249 -0.192", "H -1.936 -1.310 1.005", "H -1.361 -1.296 -2.996", "H 1.828 -2.149 2.018", "H -0.961 0.157 3.039", "H 3.095 -0.349 0.861", "H 0.581 0.939 -3.947", "H 0.549 1.021 1.769", "H 0.336 0.357 3.860", "H 3.846 -2.394 1.142", "H 3.933 -1.606 2.473", "H 0.496 -1.429 2.534", "H 0.401 -2.403 1.167", "H -0.522 1.057 -2.602", "H 0.964 1.791 -2.643"]}, "run_times": ["search by a learned potential (OrbMol-v2) plus a model of solvation (36 atoms): 784 s on 32 vCPUs (Intel Xeon).", "convergence of saddles, with the descents to their ends, by B3LYP-D4 in C-PCM water, in PySCF, 9 runs (36 atoms): 892 to 1,846 s each on 16 vCPUs (AMD EPYC, Intel Xeon).", "relaxation of the lowest candidates by B3LYP-D4 in C-PCM water, in PySCF, 8 runs (36 atoms): 120 to 1,312 s each on 16 vCPUs (AMD EPYC, Intel Xeon).", "vibrations by B3LYP-D4 in C-PCM water, in PySCF, 22 runs (36 atoms): 952 to 2,264 s each on 32 vCPUs (AMD EPYC, Intel Xeon).", "def2-TZVPD single points in PySCF, in four functionals in SMD water, and in ωB97M-V also in C-PCM and a vacuum, 16 runs (36 atoms): 695 to 1,426 s each on 16 vCPUs (AMD EPYC, Intel Xeon).", "search by a learned potential (OrbMol-v2) plus a model of solvation, 4 runs (14 to 21 atoms): 124 to 1,065 s each on 16 vCPUs (AMD EPYC, Intel Xeon).", "relaxation of the lowest candidates by B3LYP-D4 in C-PCM water, in PySCF, 4 runs (14 to 21 atoms): 169 to 338 s each on 8 vCPUs (AMD EPYC, Intel Xeon).", "vibrations by B3LYP-D4 in C-PCM water, in PySCF, 4 runs (14 to 21 atoms): 193 to 357 s each on 16 vCPUs (AMD EPYC, Intel Xeon).", "def2-TZVPD single points in PySCF, in four functionals in SMD water, and in ωB97M-V also in C-PCM and a vacuum, 6 runs (8 to 21 atoms): 103 to 501 s each on 4 vCPUs (AMD EPYC, Intel Xeon).", "search by a learned potential (OrbMol-v2) plus a model of solvation, 2 runs (8 to 9 atoms): 161 to 198 s each on 4 vCPUs (AMD EPYC, Intel Xeon).", "relaxation of the lowest candidates by B3LYP-D4 in C-PCM water, in PySCF, 2 runs (8 to 9 atoms): 66 to 86 s each on 4 vCPUs (AMD EPYC, Intel Xeon).", "vibrations by B3LYP-D4 in C-PCM water, in PySCF, 2 runs (8 to 9 atoms): 79 to 126 s each on 4 vCPUs (AMD EPYC)."]}